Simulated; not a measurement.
{"property": "core-level binding energies and their shifts (XPS)", "surface": "bare amorphous Al₂O₃", "species": "TiCl4 (titanium tetrachloride), after a reaction on the surface. It is split into Cl3Ti (bonded to the surface's Al and O) and Cl (bonded to the surface's Al). Within the adsorbate 1 Ti–Cl bond opened. Within the slab 1 Al–O bond opened and 1 Al–O bond formed.", "structure_from": "r²SCAN+rVV10 in our DFT code relaxed it, after a search with a learned potential. That search was for the whole adsorbate and met this product on the way, so other products may lie lower, and the barrier to it wasn't calculated. In that functional it lies at -3.07 eV from the clean slab and the free adsorbate.", "series": ["Core levels of the products of the adsorption of the compounds MCl4 on bare amorphous Al₂O₃, changing the central atom M", "Core levels of the products of the adsorption of TiCl4 on bare Al₂O₃, changing its form and face", "Core levels of the products of the adsorption of TiCl4 on amorphous Al₂O₃, changing how the surface is ended"], "slab": "The slab was cut from a glass that the learned potential PET-MAD-S 1.6 quenched from the melt, and that r²SCAN+rVV10 relaxed to zero stress. Its lower part is held, and carries three split water molecules. That potential placed the water, and annealed the slab, and r²SCAN+rVV10 then chose among several forms. Here its cell has 36 Al, 57 O, 6 H, Ti and 4 Cl in all, on 1.11 nm², which makes 0.90 of the added species per nm². This is one patch of 1.1 nm² of one glass, whose sites differ from each other and from other patches'.", "definition": "A binding energy is the energy that takes one electron out of that atom's core shell, with the other electrons relaxed and the nuclei held, as in the main line of an X-ray photoelectron spectrum (XPS). It counts from the clean face's vacuum level, with the substrate's own lines held where they are on the clean face, as spectra are aligned in practice. A measured spectrum counts from the sample's Fermi level, and so lies several eV lower, so it's the distances between the lines here, the substrate's included, that compare with one. A shift is this line less the other, so that a positive one is a higher binding energy. Its initial-state part is the change in the depth of the shell's Kohn–Sham level without a hole, and its final-state part is the rest, which is negative where the hole is better screened. Satellites, multiplets and vibrations are left out.", "method": "Plane-wave PAW DFT in VASP 6.6.1, in r²SCAN, HSE06 and PBEsol, all on that one structure, with a cutoff of 450 eV, real-space projectors, Gaussian smearing of 0.05 eV, the Γ point, and the Coulomb kernel cut off across the vacuum. The PAW files are Al_GW, O, H, Ti_sv and Cl_GW. Each energy is the difference of two self-consistent total energies, with and without the hole (ΔSCF). The hole is spherical and has no spin, and the rest of the core is frozen. The runs have no spin. The electron leaves the slab. Our own classical correction turns the thin slab, with a hole in every cell, into a thick solid with one hole. It treats the hole as a charge in a layered dielectric (after Komsa and Pasquarello, Phys. Rev. Lett. 110, 095505, 2013), whose permittivity is the slab's own answer to a field in r²SCAN. With a hole the bands' fillings are held, with few or no empty bands, so VASP's warnings of too few bands and of their order are expected. The energy is minimised until a step gains under 3 meV, or for at most 16 steps (twice, if those still gain over 30), in PBEsol from the ground state's orbitals, and then in each other functional from the last one's. That aims at the state which grows out of the ground state, though where the hole pulls an empty level down, electrons can drift into it. Charges are Bader's, from critic2, and count the hole's own. They're only a rough guide to a shift, since a hole makes its atom's basin swell, and the border between two atoms of one element moves easily. So a species' gain of Bader electrons overstates what the hole draws from the slab, most of all where its atom is bonded to the surface. A bond here is a distance within about 0.4 Å of the sum of two covalent radii.", "scale": "The calculation gives only differences, so each functional is made to match one measured line of each element, which no shift depends on: Ti 2p3/2 at 453.8 eV from the Fermi level in titanium (as given by the X-Ray Data Booklet), with HSE06 made to match r²SCAN on TiCl4 gas instead; Cl 2p3/2 at 207.39 eV in HCl gas (as given by Beach, 1985); O 1s at 539.9 eV in H2O gas (as given by Ozaki et al., 2016); Al 2p3/2 at 72.7 eV from the Fermi level in aluminium (as given by Preobrajenski et al., 2021), with HSE06 made to match r²SCAN on AlCl3 gas instead. ", "known_errors": "Our lab check was on OH, water and small molecules on oxides, half of them on TiO₂. r²SCAN missed 14 measured shifts between two lines of one element in one sample by 0.30 eV on average, or 11% of their mean size (HSE06 by 0.31 eV and PBEsol by 0.29 eV), and by 1.1 at most, and had the right sign in 14 of the 14 of 0.2 eV or more. It missed 4 distances between lines of unlike elements by 0.34 eV on average, or 0.16% (HSE06 by 0.26 eV and PBEsol by 0.53 eV), and by 0.5 at most. That met our own marks. It had no case like this one, with such a species on this sort of substrate, so these values' errors may be larger. A transition metal's own line in a compound is less sure: r²SCAN missed 6 measured shifts of Ti, Cr, Fe and Co between gases by 0.45 eV on average, or 18% (HSE06 by 0.30 eV). The scale of Ti and Al is set in a metallic crystal, and carries over to other materials less well. On such scales r²SCAN's binding energies of gases were off from measurements by -0.1 to +0.1 eV for Sn, -1.2 to -0.3 eV for Ti, -1.1 to -0.3 eV for Cr, +0.3 to +0.4 eV for Fe and +0.2 to +0.9 eV for Co (at most 0.3%), and no other element was tested. A distance between such a line and another element's has that error too, and shifts between like compounds should be surer. On the molecules by which we chose the PAW files, r²SCAN's shifts differed on average from those of all-electron PySCF, whose whole core relaxes, by 0.09 eV for Ti (3%; 3 molecules; 0.10 eV in the final-state part alone), 0.09 eV for Cl (3%; 7 molecules; 0.03 eV in the final-state part alone), 0.03 eV for O (2%; 8 molecules; 0.05 eV in the final-state part alone) and 0.15 eV for Al (6%; 6 molecules; 0.09 eV in the final-state part alone). In tests on a few insulators and semiconductors, a line moved by 0.03 eV on average and 0.16 at most with the holes twice as far apart, at the same coverage (21 holes, in PBEsol); by 0.03 eV on average and 0.10 at most with a thicker slab (9 holes, in PBEsol); by 0.01 eV on average and 0.08 at most with a finer k-mesh (15 holes, in PBEsol); by 0.03 eV on average and 0.13 at most with a cutoff of 600 eV and exact projectors (9 holes, in r²SCAN). Between our thin slabs of one compound, the distance of the substrate's own lines from each other varies by up to about 0.4 eV (0.7 in SrTiO₃). No shift of a surface species from a free molecule was checked against measurements, and such a one also has the error of the face's vacuum level. The lines are for this coverage, and include the field of the species in the other cells. In three PBEsol tests outside metals, a quarter of the coverage moved a line by 0.14 to 0.37 eV, or 14 to 27% of the species' change to the vacuum level. A line also depends on its structure: bonds 0.02 Å shorter moved one molecule's Hf 4f by 0.22 eV.", "not_calculated": "The lines of 2 further sorts of atom in or beside the species.", "substrate": {"about": "Its own lines are of a hole on one atom near the clean slab's middle, which is only 4 Å under its outermost atoms, moved by their initial-state shifts to the mean of that element's atoms there.", "binding_energy_eV": {"Al 2p3/2": {"r²SCAN": 80.01, "HSE06": 79.96, "PBEsol": 79.77}, "O 1s": {"r²SCAN": 536.87, "HSE06": 536.83, "PBEsol": 536.89}}, "standard_deviation_of_those_atoms'_levels_in_r²SCAN_eV": {"Al": 0.31, "O": 0.49}, "electronic_permittivity_in_the_slab's_middle_in_r²SCAN": 2.8, "change_of_the_vacuum_level_from_the_clean_face's_in_r²SCAN_eV": 0.02}, "lines": [{"line": "Ti 2p3/2", "atom": "Ti1", "which_is": "Ti in Cl3Ti, bonded to 3 Cl, and to 2 O of the surface", "atoms_like_it_with_itself": 1, "bond_lengths_ang": {"Cl": [2.17, 2.22, 2.43], "surface O": [1.84, 1.99]}, "height_over_the_clean_face's_outermost_heavy_atom_ang": 1.3, "rerun": "So r²SCAN and HSE06 were run again from r²SCAN's own ground state, which stops sooner, with less of that transfer, and those are the values here. Where a transfer is real, the first value may be the better one. PBEsol's correction for the images takes the new dipole too. At first r²SCAN gave 463.71 eV.", "doubt": "Its energy was slow to settle, probably as electrons drifted into a level that the hole pulls down. So every functional's value may include some or all of that transfer, and a measured line may be split, or lie higher. ", "binding_energy_eV": {"r²SCAN": 464.2, "HSE06": 464.33, "PBEsol": 463.72}, "shifts": [{"from": "free TiCl4's Ti bonded to 4 Cl", "eV": {"r²SCAN": -0.75, "HSE06": -0.63, "PBEsol": -0.83}, "initial-state_part_in_r²SCAN_eV": 0.4, "final-state_part_in_r²SCAN_eV": -1.15}], "in_r²SCAN": {"bader_charge_without_and_with_the_hole_e": [2.1, 1.83], "species'_gain_of_bader_electrons_with_the_hole": 0.56, "correction_for_the_hole's_images_already_included_eV": 2.88}}, {"line": "Cl 2p3/2", "atom": "Cl2", "which_is": "Cl, bonded to Al of the surface", "atoms_like_it_with_itself": 1, "bond_lengths_ang": {"surface Al": [2.22]}, "height_over_the_clean_face's_outermost_heavy_atom_ang": 0.4, "binding_energy_eV": {"r²SCAN": 204.25, "HSE06": 204.24, "PBEsol": 204.28}, "shifts": [{"from": "free TiCl4's Cl bonded to Ti", "eV": {"r²SCAN": -1.78, "HSE06": -1.83, "PBEsol": -1.75}, "initial-state_part_in_r²SCAN_eV": -1.23, "final-state_part_in_r²SCAN_eV": -0.55}], "in_r²SCAN": {"bader_charge_without_and_with_the_hole_e": [-0.81, -0.01], "species'_gain_of_bader_electrons_with_the_hole": 0.12, "correction_for_the_hole's_images_already_included_eV": 2.82}}, {"line": "Cl 2p3/2", "atom": "Cl3", "which_is": "Cl in Cl3Ti, bonded to Ti, and to Al of the surface", "atoms_like_it_with_itself": 1, "bond_lengths_ang": {"Ti": [2.43], "surface Al": [2.26]}, "height_over_the_clean_face's_outermost_heavy_atom_ang": 1.9, "binding_energy_eV": {"r²SCAN": 205.85, "HSE06": 205.93, "PBEsol": 205.8}, "shifts": [{"from": "free TiCl4's Cl bonded to Ti", "eV": {"r²SCAN": -0.17, "HSE06": -0.14, "PBEsol": -0.23}, "initial-state_part_in_r²SCAN_eV": 0.39, "final-state_part_in_r²SCAN_eV": -0.56}], "in_r²SCAN": {"bader_charge_without_and_with_the_hole_e": [-0.7, 0.02], "species'_gain_of_bader_electrons_with_the_hole": 0.19, "correction_for_the_hole's_images_already_included_eV": 3.01}}, {"line": "Cl 2p3/2", "atom": "Cl4", "which_is": "Cl in Cl3Ti, bonded to Ti", "atoms_like_it_with_itself": 1, "bond_lengths_ang": {"Ti": [2.22]}, "height_over_the_clean_face's_outermost_heavy_atom_ang": 1.7, "binding_energy_eV": {"r²SCAN": 204.85, "HSE06": 204.9, "PBEsol": 204.85}, "shifts": [{"from": "free TiCl4's Cl bonded to Ti", "eV": {"r²SCAN": -1.17, "HSE06": -1.16, "PBEsol": -1.18}, "initial-state_part_in_r²SCAN_eV": -0.26, "final-state_part_in_r²SCAN_eV": -0.91}], "in_r²SCAN": {"bader_charge_without_and_with_the_hole_e": [-0.53, 0.1], "species'_gain_of_bader_electrons_with_the_hole": 0.22, "correction_for_the_hole's_images_already_included_eV": 3.01}}, {"line": "Cl 2p3/2", "atom": "Cl5", "which_is": "Cl in Cl3Ti, bonded to Ti", "atoms_like_it_with_itself": 1, "bond_lengths_ang": {"Ti": [2.17]}, "height_over_the_clean_face's_outermost_heavy_atom_ang": 2.7, "binding_energy_eV": {"r²SCAN": 205.29, "HSE06": 205.37, "PBEsol": 205.25}, "shifts": [{"from": "free TiCl4's Cl bonded to Ti", "eV": {"r²SCAN": -0.73, "HSE06": -0.69, "PBEsol": -0.78}, "initial-state_part_in_r²SCAN_eV": 0.14, "final-state_part_in_r²SCAN_eV": -0.87}], "in_r²SCAN": {"bader_charge_without_and_with_the_hole_e": [-0.48, 0.14], "species'_gain_of_bader_electrons_with_the_hole": 0.24, "correction_for_the_hole's_images_already_included_eV": 3.08}}, {"line": "O 1s", "atom": "O6", "which_is": "surface O bonded to 2 Al, and to Ti of the species", "atoms_like_it_with_itself": 2, "bond_lengths_ang": {"Al": [1.77, 1.88], "species Ti": [1.99]}, "height_over_the_clean_face's_outermost_heavy_atom_ang": 0.1, "binding_energy_eV": {"r²SCAN": 537.18, "HSE06": 537.22, "PBEsol": 537.21}, "shifts": [{"from": "the substrate's own line", "eV": {"r²SCAN": 0.31, "HSE06": 0.39, "PBEsol": 0.32}, "initial-state_part_in_r²SCAN_eV": 0.77, "final-state_part_in_r²SCAN_eV": -0.46}], "in_r²SCAN": {"bader_charge_without_and_with_the_hole_e": [-1.48, -0.88], "range_of_the_like_atoms'_initial-state_shifts_from_this_one_eV": [0.0, 0.29], "correction_for_the_hole's_images_already_included_eV": 2.88}}, {"line": "Al 2p3/2", "atom": "Al7", "which_is": "surface Al bonded to 4 O, and to Cl of the species", "atoms_like_it_with_itself": 1, "bond_lengths_ang": {"O": [1.8, 1.81, 1.85, 1.92], "species Cl": [2.22]}, "height_over_the_clean_face's_outermost_heavy_atom_ang": -1.0, "binding_energy_eV": {"r²SCAN": 80.4, "HSE06": 80.36, "PBEsol": 80.13}, "shifts": [{"from": "the substrate's own line", "eV": {"r²SCAN": 0.39, "HSE06": 0.4, "PBEsol": 0.36}, "initial-state_part_in_r²SCAN_eV": 0.48, "final-state_part_in_r²SCAN_eV": -0.09}], "in_r²SCAN": {"bader_charge_without_and_with_the_hole_e": [2.48, 2.88], "correction_for_the_hole's_images_already_included_eV": 2.75}}, {"line": "Al 2p3/2", "atom": "Al8", "which_is": "surface Al bonded to 3 O, and to Cl of the species", "atoms_like_it_with_itself": 1, "bond_lengths_ang": {"O": [1.67, 1.77, 1.78], "species Cl": [2.26]}, "height_over_the_clean_face's_outermost_heavy_atom_ang": -0.2, "binding_energy_eV": {"r²SCAN": 80.44, "HSE06": 80.44, "PBEsol": 80.2}, "shifts": [{"from": "the substrate's own line", "eV": {"r²SCAN": 0.42, "HSE06": 0.47, "PBEsol": 0.43}, "initial-state_part_in_r²SCAN_eV": 0.33, "final-state_part_in_r²SCAN_eV": 0.09}], "in_r²SCAN": {"bader_charge_without_and_with_the_hole_e": [2.46, 2.87], "correction_for_the_hole's_images_already_included_eV": 2.83}}, {"line": "Al 2p3/2", "atom": "Al9", "which_is": "surface Al bonded to 4 O", "atoms_like_it_with_itself": 1, "bond_lengths_ang": {"O": [1.73, 1.77, 1.79, 1.8]}, "height_over_the_clean_face's_outermost_heavy_atom_ang": -2.4, "binding_energy_eV": {"r²SCAN": 80.41, "HSE06": 80.39, "PBEsol": 80.16}, "shifts": [{"from": "the substrate's own line", "eV": {"r²SCAN": 0.4, "HSE06": 0.42, "PBEsol": 0.39}, "initial-state_part_in_r²SCAN_eV": 0.36, "final-state_part_in_r²SCAN_eV": 0.04}], "in_r²SCAN": {"bader_charge_without_and_with_the_hole_e": [2.48, 2.94], "correction_for_the_hole's_images_already_included_eV": 2.66}}], "agreement_of_the_functionals": {"shifts_whose_sign_they_agree_on": 9, "shifts_whose_sign_they_disagree_on": 0, "their_mean_span": "0.08 eV, or 11% of the shifts' mean size"}, "clean_face's_top_atoms'_binding_energies_in_r²SCAN_eV": ["O bonded to 3 Al, 0.7 Å deep: 536.45", "O bonded to 3 Al, 1.3 Å deep: 537.56", "Al bonded to 4 O, 1.8 Å deep: 80.06", "O bonded to 2 Al, 1.2 Å deep: 535.84", "O bonded to 2 Al, 0.9 Å deep: 536.95", "Al bonded to 5 O, 0.9 Å deep: 79.80", "Al bonded to 5 O, 2.2 Å deep: 80.39", "Al bonded to 3 O, 0.5 Å deep: 79.98"], "structure": {"about": "In Å, with z along the outward normal. The atoms with lines are numbered, and the rest of the species and the slab's nearest atoms follow.", "cell_ang": [[10.363, 0.0, 0.0], [-0.074, 10.699, 0.0], [0.0, 0.0, 23.0]], "atoms": ["Ti1 0.00 0.00 0.00", "Cl2 -2.01 -3.23 -0.91", "Cl3 1.94 1.35 0.59", "Cl4 1.19 -1.84 0.41", "Cl5 -1.61 0.12 1.46", "O6 -0.30 1.61 -1.13", "Al7 -0.51 -2.35 -2.29", "Al8 1.38 2.05 -1.48", "Al9 0.90 -0.23 -3.64", "O 2.32 3.34 -1.96", "O 1.08 -1.86 -3.09", "O 1.91 0.72 -2.54", "O 1.01 -0.21 -5.43", "O -0.57 0.80 -3.82", "O 0.09 -4.00 -2.66", "O -0.70 -0.70 -1.56", "Al -1.52 0.79 -2.31", "O -1.60 -2.09 -3.84", "Al -0.20 1.20 -5.60", "Al 1.59 -3.55 -3.69", "O -2.64 2.21 -2.54", "Al -1.24 -4.93 -3.23", "Al 3.61 0.55 -2.95", "O 1.30 2.46 -4.87", "O -4.29 -3.05 -2.86", "Al -3.29 -1.66 -3.45", "O 3.65 0.79 -4.73", "Al 3.89 3.55 -2.64", "Al -1.05 -2.99 -5.33", "O -2.79 -5.67 -2.78", "Al 2.18 -0.82 -6.59", "O 0.64 -3.42 -5.22", "O -3.10 -0.19 -2.47"]}, "run_times": ["the ground state of a slab in VASP, in PBEsol and then r²SCAN and then HSE06, with its answer to a field (104 atoms): 786 s on 16 vCPUs (AMD EPYC).", "a core hole of a slab in VASP, in PBEsol and then r²SCAN and then HSE06, 9 runs (104 atoms): 360 to 630 s each on 16 vCPUs (AMD EPYC, Intel Xeon).", "a core hole of a slab in VASP, in r²SCAN and then HSE06 (104 atoms): 622 s on 16 vCPUs (Intel Xeon)."]}